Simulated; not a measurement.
{"formula": "Li5Ni5Sn2O12", "space_group": "C2", "property": "magnetic ground state among collinear orders", "method": {"name": "r²SCAN+U (U = 2.4 eV on Ni)", "program": "dft", "known_error": "On oxides and halides with a U in our tests, it told rightly whether a magnet has a net moment or is an antiferromagnet in 158 of 184, missed measured ordered moments by 0.3 μB on average, and gave an order to 10 of 11 that really have none. Its competing phases and elements may have used any of our builds. Put on one zero, their energies agreed within 0.13 meV per atom in nine of ten, but about one magnetic run in fifty ended in another state."}, "notes": ["The moments are spins alone, and a site's is that within a sphere whose radius is about 0.4 of its atom's shortest bond.", "A label such as Ni1 counts that element's sites, in the structure's order.", "The values with spin–orbit coupling rest on a further run, with no atom moved and the spins started along c. All the others leave it out.", "In our tests on oxides of divalent Mn or Ni, the gap in r²SCAN with a U was mostly too narrow, by up to 1.8 eV."], "caution": "Some of these results are doubtful; see the notes after them.", "values": {"magnetic_order": "antiferromagnetic", "kind_of_order_is_decided_in_this_method": true, "net_moment_μB_per_formula_unit": 0.0, "site_moments_μB": {"Ni1": [1.17, -1.17], "Ni2": [1.67, -1.67], "Ni3": [1.67, -1.67], "Ni4": [1.67, -1.67], "O2": [0.09, -0.09], "O3": [0.13, -0.13], "O4": [0.04, -0.04], "O5": [0.03, -0.03], "O6": [0.05, -0.05]}, "with_spin_orbit": {"sizes_of_spin_moments_μB": {"Ni": {"from": 1.17, "to": 1.67}}}, "without_it_on_the_same_k_points": {"sizes_of_spin_moments_μB": {"Ni": {"from": 1.17, "to": 1.67}}}, "list_of_orders": [{"order": "the ground state's order (spins opposed in all of the Ni1–Ni4 pairs at 2.98 Å, 2/3 of the Ni2–Ni3 pairs at 2.98 Å, none of the Ni3–Ni4 pairs at 2.98 Å, none of the Ni1–Ni4 pairs at 4.15 Å, all of the Ni2–Ni4 pairs at 4.24 Å and all of the Ni3–Ni4 pairs at 4.25 Å)", "energy_meV_per_magnetic_atom": -21}, {"order": "spins opposed in none of the Ni1–Ni4 pairs at 2.98 Å, none of the Ni2–Ni3 pairs at 2.98 Å, all of the Ni3–Ni4 pairs at 2.98 Å, none of the Ni1–Ni4 pairs at 4.15 Å, all of the Ni2–Ni4 pairs at 4.24 Å and all of the Ni3–Ni4 pairs at 4.25 Å", "energy_meV_per_magnetic_atom": -18.4}, {"order": "spins opposed in all of the Ni1–Ni4 pairs at 2.98 Å, 1/3 of the Ni2–Ni3 pairs at 2.98 Å, all of the Ni3–Ni4 pairs at 2.98 Å, none of the Ni1–Ni4 pairs at 4.15 Å, all of the Ni2–Ni4 pairs at 4.24 Å and none of the Ni3–Ni4 pairs at 4.25 Å", "energy_meV_per_magnetic_atom": -10.3}, {"order": "spins opposed in all of the Ni1–Ni4 pairs at 2.98 Å, none of the Ni2–Ni3 pairs at 2.98 Å, all of the Ni3–Ni4 pairs at 2.98 Å, all of the Ni1–Ni4 pairs at 4.15 Å, all of the Ni2–Ni4 pairs at 4.24 Å and all of the Ni3–Ni4 pairs at 4.25 Å", "energy_meV_per_magnetic_atom": -3.8}, {"order": "parallel spins", "energy_meV_per_magnetic_atom": 0}]}, "structure": {"cell": {"a": 5.155, "b": 8.952, "c": 9.855, "beta": 100.76}, "sites": [["Li", "2a", 0, 0, 0], ["Li", "4c", 0.2482, 0.4755, 0.2511], ["Li", "4c", 0.2485, 0.8381, 0.2456], ["Ni", "2a", 0, 0.3352, 0], ["Ni", "2b", 0, 0.4912, 0.5], ["Ni", "2b", 0, 0.8249, 0.5], ["Ni", "4c", 0.2489, 0.1599, 0.2474], ["Sn", "2a", 0, 0.668, 0], ["Sn", "2b", 0, 0.1581, 0.5], ["O", "4c", 0.1081, 0.4962, 0.8831], ["O", "4c", 0.113, 0.1817, 0.886], ["O", "4c", 0.123, 0.6571, 0.38], ["O", "4c", 0.1259, -0.0018, 0.3767], ["O", "4c", 0.1248, 0.8208, 0.8735], ["O", "4c", 0.1282, 0.3199, 0.3798]], "relaxed_in": "r²SCAN+U (U = 2.4 eV on Ni)", "starting_structure": "a calculated one from the Materials Project"}, "ground_state": {"method": "r²SCAN+U", "program": "dft", "energy_above_hull_meV_per_atom": 16}, "notes_on_the_results": {"notes": ["By their coarse meshes of k-points, the list's energies can be several meV off.", "Spins are opposed in 2/3 of the Ni2–Ni3 pairs at 2.98 Å and in all of the Ni1–Ni4 pairs at 2.98 Å. The pairs that O bridges at over 140° are Ni–O–Ni at 4.15 Å (175°), all parallel; and Ni–O–Ni at 4.22 Å (176°) and 4.25 Å (177°), all opposed.", "This is the lowest state found from 22 collinear starts. The list's distances and energies, per Ni, are from rougher runs with fewer k-points, on the structure relaxed from parallel spins. With the two compared states relaxed and with the full k-points, this state lies 22 meV per Ni below parallel spins. The list leaves out further states, from −9.2 up.", "The electrons with a U may settle in several states, and this is the lowest that a search found in this cell."]}}